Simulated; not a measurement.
{"formula": "Mn2CrTi3(PO4)6", "space_group": "R3", "property": "band gap", "method": {"name": "HSE06, without phonons or spin–orbit coupling", "program": "dft", "known_error": "In our tests on 44 magnetic insulators of 3d metals, HSE06 missed the measured gap, mostly an edge of absorption, by 0.7 eV on average, and was usually too wide."}, "notes": ["HSE06 can hold up moments and open a false gap in a compound that is really a metal, as many with one d electron or a mixed valence are.", "Coordinates of k are in the reciprocal axes of the conventional cell.", "The remaining notes are on the crystal's structure and ground state.", "r²SCAN+U can choose the wrong magnetic order, or give one to a crystal that really has none."], "caution": "The crystal's structure or ground state is in some doubt; see the notes after the results.", "values": {"band_gap_eV": 1.6, "gap_type": "direct", "valence_top_at": "zone-boundary point k = (0, 0, 1.5)", "conduction_bottom_at": "zone-boundary point k = (0, 0, 1.5)", "least_direct_gap_eV": 1.6, "sizes_of_the_largest_moments_within_atomic_spheres_μB": {"Mn": 4.37, "Cr": 2.43, "Ti": 0.68}}, "structure": {"cell": {"a": 8.583, "c": 20.903}, "sites": [["Mn", "3a", 0, 0, -0.0009], ["Mn", "3a", 0, 0, 0.4969], ["Cr", "3a", 0, 0, 0.6393], ["Ti", "3a", 0, 0, 0.1456], ["Ti", "3a", 0, 0, 0.3566], ["Ti", "3a", 0, 0, 0.8525], ["P", "9b", 0.0051, 0.2923, 0.7469], ["P", "9b", 0.0009, 0.7047, 0.2502], ["O", "9b", -0.0055, 0.8086, 0.1908], ["O", "9b", 0.0116, 0.2002, 0.6865], ["O", "9b", 0.0116, 0.832, 0.9185], ["O", "9b", 0.0271, 0.1949, 0.4218], ["O", "9b", 0.1335, 0.6698, 0.9776], ["O", "9b", 0.1402, 0.4878, 0.4737], ["O", "9b", 0.1697, 0.4855, 0.7454], ["O", "9b", 0.1712, 0.6905, 0.242]], "relaxed_in": "r²SCAN+U (U = 1.7 eV on Mn, 1 eV on Cr and 1.4 eV on Ti)", "starting_structure": "a calculated one from the Materials Project"}, "ground_state": {"method": "r²SCAN+U", "program": "dft", "energy_above_hull_meV_per_atom": 0, "band_gap_eV": 0.77, "magnetic_order": "ferrimagnetic", "kind_of_order_is_decided_in_this_method": false}, "notes_on_the_results": {"notes": ["Both edges belong to the minority spin.", "The remaining notes are on the crystal's structure and ground state.", "The magnetic order is undecided, since the lowest states are too close to rank with confidence."]}, "run_times": {"this_property": ["HSE06 single point with band energies (36 atoms, 16 k-points, bands at 2 k-points, spin-polarised): 1.8 min on 16 vCPUs (AMD EPYC)."]}}